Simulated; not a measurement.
{"formula": "CsPrS2", "space_group": "R-3m", "property": "point defect", "of": {"defect": "Cs on Pr's site"}, "method": {"name": "DD-RSH-CAM supercell at one k-point, with the atoms held where r²SCAN+rVV10 left them after a search in PBEsol, and corrected for its size", "program": "VASP 6.6.1, with our DFT code for the band gap and the permittivities, and pydefect 0.10.1 for the correction"}, "notes": ["Charges from +4 to −2 were calculated, in a supercell of 48 atoms whose images lie 12.0 Å apart. There, at one mean-value k-point, away from Γ, VASP relaxed 22 defect structures with PBEsol, and then, with r²SCAN+rVV10, the best at each charge that the defect held. A relaxation stops, often at its first step in the second functional, once it is predicted to gain under 4 meV more in the first or 8 meV in the second, and that gain is counted. One that runs out of steps may have up to 50 meV left. The size correction (after Kumagai and Oba) uses a static permittivity of 8.7 to 14.5 by axis.", "This Cs has no valence electron left to give once the defect's charge is −2, so at 0 the further holes are on the host's atoms. Only the nearest neighbours are listed, so longer bonds may be left out.", "The remaining notes are on the crystal's structure and ground state.", "Pr is calculated as trivalent, with its 4f electrons held in the core, so their moment and levels are left out. Its PAW file is pslibrary's, regenerated with an added f projector that was set by agreement with VASP.", "The gap in r²SCAN+rVV10 is usually too narrow, but the 4f levels that are left out, above all Pr's and Tb's, can really lie inside a wide gap, and make the real one narrower still."], "caution": "Some of these results are doubtful; see the notes after them.", "structure": {"cell": {"a": 4.242, "c": 24.194}, "sites": [["Cs", "3a", 0, 0, 0], ["Pr", "3b", 0, 0, 0.5], ["S", "6c", 0, 0, 0.23]], "relaxed_in": "r²SCAN+rVV10", "starting_structure": "a calculated one from the Materials Project"}, "values": {"host_band_gap_eV": 3.72, "stable_charges": [0, -1, -2], "transition_levels": [{"charges": "0/-1", "above_valence_band_eV": 0.8, "below_conduction_band_eV": 2.92}, {"charges": "-1/-2", "above_valence_band_eV": 1.16, "below_conduction_band_eV": 2.56}]}, "ground_state": {"method": "r²SCAN+rVV10", "program": "our DFT code", "energy_above_hull_meV_per_atom": 0, "magnetic_order_without_4f_moments": "none"}, "notes_on_the_results": {"notes": ["VASP then ran DD-RSH-CAM on four of the defect's structures and on the perfect cell, with the atoms held. Those are the states that were stable in r²SCAN or might become so, and the hybrid hasn't tested any other charge. The valence-band top is the perfect cell's highest level, moved by r²SCAN's step from its k-point to the true top, and the gap of 3.7 eV is DD-RSH-CAM's by our DFT code. The 4f electrons of Pr are held in the core, so any band edge, level or trapping that they would bring is left out. DD-RSH-CAM's share of exact exchange falls from 100% at short range to 22% at long range, which is the inverse of the crystal's electronic permittivity, and is half way between at 0.4 Å.", "As the Fermi level rises through the gap, the defect's charge goes from 0 to −1, then −2. (0/−1) lies 0.80 eV above the valence-band top and 2.92 eV below the conduction-band bottom. (−1/−2) lies 1.16 eV above the valence-band top and 2.56 eV below the conduction-band bottom. No positive state was found to be stable in the gap.", "Counting from the valence-band top, the study from r²SCAN+rVV10's energies, in HSE06's gap of 3.0 eV, has (0/−1) not settled; (−1/−2) at 1.09 eV. That puts (−1/−2) 1.91 eV below HSE06's conduction-band bottom. That study's energy at a charge of −1 isn't plain r²SCAN's, whose self-interaction tends to spread a carrier. The trapped hole's energy is taken from its orbital, as calculated in the same structure without that carrier.", "At a charge of −2, it has 6 S at 3.27 Å, where Pr had 6 S at 2.89 Å. At a charge of −1, with one unpaired electron and 71% of the atoms' spin on one S, it has 6 S at 3.17 to 3.29 Å, where Pr had 6 S at 2.89 Å. At a charge of 0, it has 6 S at 3.05 to 3.31 Å and 1 Pr at 3.51 Å, where Pr had 6 S at 2.89 Å, and lies 0.6 Å off the site, and 2 S atoms have moved 0.9 Å off their sites, and two S have formed a bond of 2.16 Å.", "With self-interaction taken out, the study in r²SCAN traps a hole 1.09 eV from the valence-band top, at a charge of −1. Methods can differ by half an eV or more on such a carrier, even on one structure.", "Another form of this crystal is 3 meV per atom lower, so this one may be unstable to a distortion that this supercell can't hold."], "on_the_method": {"known_error": "This sort of defect wasn't checked systematically, but donors' levels deeper than 0.1 eV were 0.4 eV from measured ones on average, and anion vacancies' 0.2 eV."}}, "run_times": {"this_property": ["Our DFT code, r²SCAN DFPT permittivity and Born charges with their ground state (4 atoms, 196 k-points, 256-point k-mesh for the field's response in a reduced basis, 672-point k-mesh for the sum of the electric susceptibility): 2.2 min on 4 vCPUs (AMD EPYC).", "Our DFT code, RPA@r²SCAN dielectric matrix at one q-point with its ground state (4 atoms, 4 k-points, 1,128 empty bands, 150 eV screening cutoff): 9 s on 16 vCPUs (Intel Xeon).", "Our DFT code, DD-RSH-CAM single point (4 atoms, 81 k-points): 33 s on 16 vCPUs (Intel Xeon).", "Our DFT code, DD-RSH-CAM's screened stand-in single point with band energies (4 atoms, 81 k-points, bands at 1 k-point): 36 s on 16 vCPUs (Intel Xeon).", "Our DFT code, r²SCAN single point, 2 runs (4 atoms): 6 s (81 k-points) and 9 s (392 k-points) on 4 vCPUs (Intel Xeon).", "Our DFT code, r²SCAN single point with band energies, 3 runs (4 atoms): from 6 s (81 k-points, bands at 50 k-points) to 6 s (196 k-points, bands at 4 k-points) on 4 vCPUs (Intel Xeon), summing to 18 s.", "Our DFT code, HSE06 single point with band energies (4 atoms, 81 k-points, bands at 1 k-point): 16 s on 16 vCPUs (Intel Xeon).", "Our DFT code, r²SCAN DFPT Γ-point phonons, permittivity and Born charges with their ground state (4 atoms, 196 k-points, 256-point k-mesh for the field's response in a reduced basis, 672-point k-mesh for the sum of the electric susceptibility): 1.8 min on 16 vCPUs (Intel Xeon).", "pydefect, finite-size charge corrections, 33 runs: 2 to 5 s each on 4 vCPUs, summing to 76 s.", "Its runs, timed or not, include those on the perfect crystal, and the semilocal search for the defect's structures."]}}